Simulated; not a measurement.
{"formula": "Sr2Cu3O5", "space_group": "Immm", "property": "phonon spectrum", "method": {"name": "harmonic phonons by finite displacements in r²SCAN", "program": "Our DFT code for the forces and phonopy 4.13 for the interpolation, with our own scripts for the force constants and sums", "known_error": "In our tests of r²SCAN, 11 of 136 crystals with a measured structure had an imaginary mode, and in 7 crystals whose lowest mode was at 20i to 73i cm⁻¹, VASP's lay within 9 cm⁻¹ of it."}, "notes": ["The force constants are from frozen waves at 6 distinct wavevectors, on a superlattice that is at least 6 Å across. One 10.5 Å across wasn't run, since it might have passed our limits on one calculation's memory, time or number of runs.", "Its magnetic state has less symmetry than its space group, as has any distortion that comes with it, which can split modes, and where it makes two kinds of one named point, the softer is listed.", "The LO–TO splitting is from Born charges and ε∞ found by perturbation theory in our DFT code with PBEsol+U, on the crystal as relaxed in PBEsol+U, with a U of 7 eV on Cu, so the longitudinal modes and the highest frequency are less sure than the rest.", "The optical frequencies at Γ are without the shift of the longitudinal modes.", "The zone's boundary is listed only where a wave doubles the cell.", "A negative frequency is an imaginary one.", "Wavevectors q are in the reciprocal axes of the conventional cell.", "The remaining notes are on the crystal's structure and ground state.", "A real form can lie above another if it is made at high pressure or temperature. DFT can also misrank two forms, as r²SCAN puts rutile above anatase, and hcp Co above bcc.", "r²SCAN can choose the wrong magnetic order, or give one to a crystal that really has none."], "caution": "Some of these results are doubtful; see the notes after them.", "structure": {"cell": {"a": 3.408, "b": 3.902, "c": 18.588}, "sites": [["Sr", "4i", 0, 0, 0.3941], ["Cu", "2a", 0, 0, 0], ["Cu", "4i", 0, 0, 0.2112], ["O", "2d", 0.5, 0, 0.5], ["O", "4i", 0, 0, 0.104], ["O", "4j", 0.5, 0, 0.2823]], "relaxed_in": "r²SCAN", "starting_structure": "a calculated one from the Materials Project"}, "values": {"has_imaginary_modes": true, "most_imaginary_frequency_cm-1": -135, "most_imaginary_at": "q = (0, 1/2, 1/2)", "highest_frequency_cm-1": 575, "optical_frequencies_at_gamma_cm-1": [-131, -112, 84, 111, 121, 128, 150, 164, 164, 184, 190, 196, 199, 206, 220, 266, 271, 314, 323, 325, 334, 408, 495, 502, 522, 532, 572], "highest_longitudinal_frequency_at_gamma_cm-1": 575, "frequencies_at_zone_boundary_cm-1": {"q = (0, 1/2, 1/2)": [-135, -133, 106, 115, 117, 131, 148, 151, 152, 169, 169, 184, 205, 206, 233, 241, 245, 261, 262, 273, 273, 297, 297, 389, 432, 451, 466, 492, 538, 539], "q = (0, 0, 1)": [-132, -110, 51, 54, 63, 73, 100, 115, 126, 138, 150, 173, 184, 184, 188, 206, 211, 237, 262, 273, 314, 325, 334, 403, 404, 497, 504, 520, 550, 572], "q = (1/2, 0, 1/2)": [63, 65, 104, 123, 124, 125, 140, 144, 160, 161, 166, 174, 176, 216, 238, 283, 310, 310, 328, 344, 349, 356, 360, 378, 387, 487, 514, 523, 533, 535], "q = (1/2, 1/2, 0)": [92, 94, 118, 122, 134, 154, 165, 172, 178, 179, 180, 212, 242, 246, 262, 277, 280, 283, 284, 293, 295, 312, 312, 360, 380, 400, 456, 495, 528, 531]}, "dispersion_cm-1": {"(ζ, 0, 0)": {"ζ = 0": [-112, 0, 0, 0, 28, 84, 111, 128, 145, 164, 164, 184, 190, 195, 196, 206, 220, 226, 266, 314, 323, 325, 334, 393, 408, 495, 502, 522, 532, 572], "ζ = 1/2*": [64, 64, 106, 120, 123, 125, 144, 148, 152, 161, 171, 174, 174, 216, 238, 283, 306, 317, 325, 345, 349, 356, 360, 378, 387, 487, 514, 523, 533, 535], "ζ = 1": [-132, -110, 51, 54, 63, 73, 100, 115, 126, 138, 150, 173, 184, 184, 188, 206, 211, 237, 262, 273, 314, 325, 334, 403, 404, 497, 504, 520, 550, 572]}, "(0, ζ, 0)": {"ζ = 0": [-131, -112, 0, 0, 0, 84, 111, 121, 130, 150, 164, 164, 188, 190, 196, 199, 206, 220, 266, 271, 314, 323, 325, 357, 408, 502, 504, 532, 572, 576], "ζ = 1/3*": [-138, -124, 87, 98, 110, 130, 133, 145, 151, 164, 165, 187, 191, 207, 237, 238, 245, 248, 260, 262, 269, 278, 301, 406, 418, 455, 480, 516, 545, 549], "ζ = 1/2*": [-134, -134, 106, 115, 117, 132, 148, 151, 152, 168, 170, 183, 207, 207, 230, 241, 245, 262, 262, 269, 277, 297, 297, 389, 432, 451, 466, 492, 538, 539], "ζ = 1": [-132, -110, 51, 54, 63, 73, 100, 115, 126, 138, 150, 173, 184, 184, 188, 206, 211, 237, 262, 273, 314, 325, 334, 403, 404, 497, 504, 520, 550, 572]}, "(0, 0, ζ)": {"ζ = 0": [-131, -112, 0, 0, 0, 84, 111, 121, 128, 150, 164, 171, 184, 190, 196, 199, 206, 229, 266, 271, 323, 325, 334, 384, 410, 495, 502, 522, 572, 572], "ζ = 1/2*": [-131, -111, 27, 35, 56, 75, 96, 124, 135, 145, 150, 178, 183, 184, 191, 205, 207, 234, 264, 272, 318, 325, 334, 392, 408, 496, 502, 521, 562, 572], "ζ = 1": [-132, -110, 51, 54, 63, 73, 100, 115, 126, 138, 150, 173, 184, 184, 188, 206, 211, 237, 262, 273, 314, 325, 334, 403, 404, 497, 504, 520, 550, 572]}}, "density_of_states": {"bin_width_cm-1": 40, "percent_of_modes": [1, 3, 8, 14, 12, 10, 12, 11, 4, 4, 4, 3, 4, 8, 1], "percent_imaginary": 3.2}, "mean_frequency_cm-1": null, "zero_point_energy_meV_per_atom": null, "vibrational_entropy_J_per_K_mol_atoms": null, "isochoric_heat_capacity_J_per_K_mol_atoms": null}, "ground_state": {"method": "r²SCAN", "program": "our DFT code", "energy_above_hull_meV_per_atom": 46, "magnetic_order": "antiferromagnetic"}, "notes_on_the_results": {"notes": ["There are imaginary modes at 3 of the 6 wavevectors that were calculated. The lowest calculated mode is 135i cm⁻¹ at q = (0, 1/2, 1/2). It has 55% of its kinetic energy on Cu and 44% on O, and moves the atoms mostly along a. O moves furthest. So the crystal would distort at 0 K, unless zero-point motion prevents it. Heat can make such a structure stable, which harmonic phonons can't show.", "The sums over the modes don't count as values, since they need every mode to be real. With every imaginary mode, which is 3.2% of all, taken as a real one of the same size, the sums over the zone give a mean frequency of 261 cm⁻¹, a zero-point energy of 48.6 meV per atom, and at 298 K an entropy of 25.1 and a heat capacity of 21.4 J/(K·mol of atoms).", "The forces are those of its calculated antiferromagnetic order at 0 K.", "The dispersion's lines are in the reciprocal axes of the conventional cell, and run from Γ up to the wave that doubles the primitive cell. A point with * is interpolated, which is least sure for the lowest branches, and can make a real mode imaginary. At ζ = 0 the longitudinal modes have their shift for that direction. On a superlattice under 10 Å across, a low mode with * can be off by half or more, as one was in our test of HfVGe. A mode with * that lies below the lowest calculated one may be the interpolation's own error. The moments make some equivalent directions unlike. Each line is only one of those, and its indices don't say which.", "The remaining notes are on the crystal's structure and ground state.", "Another structure of this formula, one from the Materials Project in space group Cmmm, lies 38 meV per atom below the crystal.", "Without a U, the gap in r²SCAN of a compound with moments on an open d shell can be several times too narrow."]}, "run_times": {"this_property": ["Our DFT code, r²SCAN single point, 89 runs (spin-polarised): from 28 s (20 atoms, 240 k-points) to 1.9 min (40 atoms, 120 k-points) on 16 vCPUs (AMD EPYC), summing to 1.9 h.", "Our DFT code, PBEsol+U single point, 4 runs (20 atoms, spin-polarised): from 9 s (36 k-points, light settings) to 16 s (40 k-points) on 4 vCPUs (AMD EPYC), summing to 49 s.", "Our DFT code, PBEsol+U single point, 2 runs (20 atoms, spin-polarised): 14 s (162 k-points) and 19 s (240 k-points) on 16 vCPUs (AMD EPYC).", "Our DFT code, PBEsol+U search for the lowest filling of the orbitals, 2 runs (20 atoms, 12 k-points, spin-polarised, light settings): 6 to 14 s each on 4 vCPUs (AMD EPYC).", "Our DFT code, PBEsol+U relaxation (20 atoms, 108 k-points, spin-polarised, 5 steps): 19 s on 16 vCPUs (AMD EPYC).", "Our DFT code, PBEsol+U single point with band energies, 3 runs (20 atoms, 162 k-points, spin-polarised): from 14 s (bands at 15 k-points) to 34 s (bands at 213 k-points) on 16 vCPUs (AMD EPYC), summing to 64 s.", "Our DFT code, PBEsol+U DFPT permittivity and Born charges with their ground state (20 atoms, 108 k-points, 160-point k-mesh for the field's response in a reduced basis, spin-polarised): 7.5 min on 16 vCPUs (AMD EPYC).", "phonopy, phonon spectrum and thermal properties from given force constants (10 atoms): 3 s on 4 vCPUs (AMD EPYC).", "phonopy, phonon density of states from given force constants (10 atoms): 2 s on 4 vCPUs (AMD EPYC).", "phonopy, phonon dispersion from given force constants (10 atoms): 2 s on 4 vCPUs (AMD EPYC).", "Together these used 33 vCPU-hours."]}}